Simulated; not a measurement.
{"material": "amorphous Hf₈₅Y₁₅ oxide", "family": "amorphous high-κ oxides", "design": {"base": "Hf", "second": "Y", "second_percent": 15, "third": null, "third_percent": 0, "fourth": null, "fourth_percent": 0, "nitrogen": 0}, "nominal_atomic_percent": {"Hf": 29.06, "O": 65.81, "Y": 5.13}, "method": "One cell of this glass, which learned potentials quenched from the melt and DFT then relaxed. One cell's values scatter about the glass's. Springs kept the hot anions from pairing. So fast a quench leaves more disorder than a real glass has, and the composition may really crystallise or unmix. VASP then calculated the cells in r²SCAN+rVV10 at one k-point, without spin. A learned potential proposes how the ions follow a strain or a field, and directions in which it slides are pinned. That can leave one cell's modulus a fifth too high. The moduli are Voigt's averages, an upper bound. Neighbours are counted within 1.32 times the cation's usual distance to its three nearest anions, and their means are over the cations. The mean bond length averages each kind of bond's median. The formation energy is from the elements' crystals and molecules, with no correction. The electrons' responses are plain r²SCAN's. The spectrum is of independent electrons on a finer mesh, with the empty bands raised by HSE06's shift. Tauc's line is fitted where α is 30,000 to 200,000 per cm, and no gap is given where it ends well below the cells' lowest transitions. The index is at 633 nm, from ε∞ in a finite field, with that spectrum's dispersion.", "check_against_measurements": {"summary": "Against measurements on dense films and bulk glasses of oxides and oxynitrides, this method's mean error, and its root-mean-square error in a change, were: density 1% low and 5% (45 cases); Young's modulus 18% low and 21% (29 cases); index 1% high and 3% (34 cases); dielectric constant κ 3% low and 37% (76 cases); Tauc gap 13% low and 23% (31 cases, and 1 with no value). Over amorphous materials of all sorts, they were 1% high and 2% for 50 bond lengths, and 1% high and 13% for 53 coordination numbers. No formation energy or thermal conductivity was compared.", "properties": {"density": {"bar": "met", "least_change_taken_as_resolved": "12%"}, "Young's modulus": {"bar": "missed, with an error in a change of 21% (23% among films), against a bar of 11% and 64% for predicting no change", "least_change_taken_as_resolved": "26%"}, "refractive index": {"bar": "missed, with an error in a change of 4.1% among films, against a bar of 3.5% and 19% for predicting no change", "least_change_taken_as_resolved": "7%"}, "dielectric constant κ": {"bar": "missed, with an error in a change of 37% (45% among films), against a bar of 15% and 90% for predicting no change", "least_change_taken_as_resolved": "57%"}, "Tauc gap": {"bar": "missed, with an error in a change of 23%, against a bar of 9% and 39% for predicting no change", "least_change_taken_as_resolved": "26%"}, "mean bond length": {"bar": "missed, with an error in a change of 2.7% among films, against a bar of 2% and 22% for predicting no change", "least_change_taken_as_resolved": "4%"}, "mean coordination number": {"bar": "missed, with an error in a change of 13% (15% among films), against a bar of 10% and 69% for predicting no change", "least_change_taken_as_resolved": "17%"}}}, "atoms_in_the_cell": {"Hf": 29, "O": 67, "Y": 6}, "density_g_per_cm3": 8.827, "youngs_modulus_gpa": 106.673, "mean_coordination": 6.429, "mean_bond_length_angstrom": 2.145, "formation_energy_ev_per_atom": -3.754, "static_dielectric_constant": 20.615, "refractive_index": 2.082, "tauc_gap_ev": 5.25, "bulk_modulus_gpa": 105.176, "shear_modulus_gpa": 40.074, "electronic_dielectric_constant": 4.208, "hse06_gap_between_levels_at_gamma_ev": 5.262, "failures": [], "structure_from_the_learned_potential": {"cubic_cell_side_angstrom": 10.913, "positions_angstrom": {"Hf": [[4.891, 9.205, 3.053], [8.758, 5.789, 10.577], [7.79, 8.662, 6.461], [7.81, 2.654, 6.155], [7.633, 0.547, 8.968], [2.228, 2.375, 7.078], [7.822, 0.157, 4.252], [3.712, 8.189, 0.155], [2.11, 10.796, 1.47], [0.987, 8.152, 2.845], [5.03, 0.546, 6.082], [6.116, 5.778, 1.49], [0.36, 7.336, 9.531], [3.076, 5.081, 10.576], [5.057, 3.457, 4.507], [7.733, 5.367, 7.549], [9.953, 9.806, 10.734], [4.604, 6.438, 7.937], [3.436, 0.262, 9.222], [9.434, 4.928, 4.294], [3.749, 2.424, 1.522], [0.023, 10.826, 7.36], [10.866, 7.78, 5.981], [5.932, 6.346, 4.69], [6.069, 0.298, 0.871], [5.703, 2.985, 9.078], [3.08, 8.943, 5.784], [0.254, 4.65, 1.625], [0.076, 4.781, 7.29]], "O": [[2.152, 7.016, 10.449], [8.92, 0.987, 5.856], [3.592, 3.649, 3.113], [7.925, 10.324, 10.862], [1.558, 0.805, 8.448], [1.851, 7.665, 4.704], [6.37, 1.37, 7.539], [10.449, 8.605, 1.398], [3.322, 7.514, 7.031], [0.311, 0.251, 0.506], [0.284, 9.324, 9.204], [4.842, 7.724, 9.433], [7.683, 3.273, 8.138], [0.853, 3.307, 8.427], [8.463, 3.234, 4.041], [9.51, 5.188, 8.742], [7.346, 4.515, 0.488], [4.031, 10.408, 4.558], [6.334, 6.993, 6.673], [4.298, 6.237, 0.836], [1.951, 1.665, 2.389], [10.34, 7.805, 4.008], [5.351, 0.006, 9.849], [10.038, 3.142, 0.76], [6.555, 10.377, 2.749], [9.64, 0.601, 8.955], [3.927, 2.156, 8.404], [5.852, 2.113, 1.852], [3.206, 5.196, 8.679], [8.267, 9.155, 4.474], [1.843, 3.817, 0.548], [6.114, 7.396, 2.875], [9.077, 0.917, 2.886], [5.702, 4.724, 8.198], [1.209, 9.406, 6.486], [0.669, 6.708, 7.695], [7.302, 6.381, 9.223], [1.427, 6.165, 2.429], [9.318, 7.843, 10.037], [1.739, 4.056, 6.2], [7.566, 7.077, 0.849], [9.289, 4.134, 6.323], [5.433, 9.052, 0.869], [1.046, 10.218, 3.129], [0.283, 3.808, 3.508], [7.422, 9.563, 8.255], [3.868, 2.257, 5.708], [2.736, 1.429, 10.828], [3.003, 8.758, 2.086], [6.62, 4.34, 5.765], [10.786, 5.841, 10.889], [4.603, 7.961, 4.654], [6.984, 1.834, 10.415], [2.702, 9.786, 10.517], [3.772, 10.419, 7.277], [6.469, 10.133, 5.767], [8.959, 6.96, 6.748], [4.27, 5.224, 5.194], [9.683, 9.366, 6.69], [4.153, 0.291, 1.733], [6.361, 1.742, 4.824], [0.096, 5.75, 5.386], [9.347, 5.448, 2.264], [7.973, 6.331, 4.388], [6.069, 4.756, 3.166], [4.554, 3.635, 10.818], [0.844, 1.271, 5.986]], "Y": [[6.897, 8.39, 10.043], [0.604, 2.143, 10.289], [8.525, 7.793, 2.778], [8.102, 2.879, 1.855], [2.14, 5.254, 4.389], [0.231, 1.41, 3.76]]}}, "structure_relaxed_by_dft": {"cubic_cell_side_angstrom": 10.846, "positions_angstrom": {"Hf": [[4.808, 9.151, 2.959], [8.693, 5.701, 10.6], [7.746, 8.616, 6.437], [7.849, 2.657, 6.164], [7.548, 0.513, 8.93], [2.255, 2.377, 7.073], [7.822, 0.184, 4.224], [3.647, 8.06, 0.056], [2.108, 10.693, 1.46], [0.925, 8.044, 2.768], [5.036, 0.536, 6.029], [6.008, 5.709, 1.475], [0.233, 7.21, 9.39], [3.019, 5.014, 10.432], [5.083, 3.46, 4.578], [7.717, 5.36, 7.505], [9.888, 9.742, 10.617], [4.442, 6.295, 7.683], [3.429, 0.274, 9.177], [9.356, 5.03, 4.286], [3.764, 2.397, 1.572], [10.815, 10.813, 7.267], [10.752, 7.751, 5.865], [5.854, 6.382, 4.644], [6.083, 0.264, 0.871], [5.719, 3.017, 9.106], [2.987, 8.977, 5.693], [0.255, 4.589, 1.623], [0.158, 4.788, 7.219]], "O": [[2.083, 6.906, 10.274], [8.956, 0.939, 5.905], [3.608, 3.639, 3.171], [7.845, 10.213, 10.798], [1.537, 0.783, 8.4], [1.767, 7.645, 4.641], [6.379, 1.416, 7.49], [10.268, 8.608, 1.442], [3.25, 7.656, 7.042], [0.329, 0.229, 0.522], [0.34, 9.195, 9.18], [4.783, 7.473, 9.314], [7.728, 3.315, 8.168], [0.864, 3.292, 8.385], [8.45, 3.25, 4.125], [9.659, 5.373, 8.735], [7.194, 4.438, 0.438], [4.037, 10.397, 4.497], [6.288, 6.972, 6.628], [4.19, 6.158, 0.837], [1.991, 1.638, 2.412], [10.195, 7.454, 3.849], [5.361, 10.845, 9.764], [9.953, 3.139, 0.661], [6.648, 10.162, 2.711], [9.573, 0.546, 8.956], [3.943, 2.173, 8.42], [5.845, 2.069, 1.91], [3.091, 5.061, 8.505], [8.522, 9.213, 4.553], [1.814, 3.773, 0.525], [5.966, 7.372, 2.802], [9.032, 0.976, 2.855], [5.68, 4.723, 8.181], [1.095, 9.463, 6.264], [0.708, 6.758, 7.515], [7.323, 6.291, 9.199], [1.464, 6.089, 2.381], [9.194, 7.833, 9.989], [1.791, 4.036, 6.15], [7.491, 6.982, 0.873], [9.273, 4.157, 6.338], [5.358, 8.969, 0.791], [1.041, 10.109, 3.124], [0.294, 3.79, 3.506], [7.269, 9.496, 8.185], [3.903, 2.251, 5.724], [2.766, 1.405, 10.806], [2.943, 8.655, 2.018], [6.63, 4.323, 5.788], [10.671, 5.927, 0.151], [4.471, 7.928, 4.589], [6.953, 1.805, 10.394], [2.702, 9.72, 10.438], [3.726, 10.422, 7.204], [6.459, 10.026, 5.638], [8.897, 6.859, 6.572], [4.265, 5.238, 5.367], [9.609, 9.218, 6.901], [4.178, 0.228, 1.77], [6.384, 1.745, 4.82], [0.148, 5.695, 5.334], [9.164, 5.181, 2.218], [7.839, 6.412, 4.281], [5.996, 4.758, 3.199], [4.532, 3.621, 10.803], [0.871, 1.332, 5.944]], "Y": [[6.815, 8.27, 9.951], [0.591, 2.092, 10.211], [8.372, 7.952, 2.727], [8.092, 2.937, 1.904], [2.15, 5.225, 4.349], [0.275, 1.429, 3.757]]}}, "run_times": ["melt and quench on the learned potential PET-MAD-S 1.6, 6 runs (97 to 102 atoms): 3,943 to 8,044 s each on 4 vCPUs (AMD EPYC, Intel Xeon).", "r²SCAN+rVV10 relaxation in VASP, 6 runs (97 to 102 atoms): 313 to 1,381 s each on 16 vCPUs (AMD EPYC, Intel Xeon).", "r²SCAN response to a field in VASP, 4 runs (97 to 102 atoms): 911 to 1,668 s each on 16 vCPUs (AMD EPYC).", "r²SCAN+rVV10 force constants in VASP, 4 runs (97 to 102 atoms): 541 to 764 s each on 16 vCPUs (AMD EPYC, Intel Xeon).", "r²SCAN+rVV10 elastic constants in VASP, 5 runs (97 to 102 atoms): 650 to 1,457 s each on 16 vCPUs (AMD EPYC, Intel Xeon).", "HSE06 levels in VASP, 4 runs (97 to 102 atoms): 176 to 384 s each on 16 vCPUs (AMD EPYC, Intel Xeon).", "r²SCAN optical spectrum in VASP, 4 runs (97 to 102 atoms): 570 to 704 s each on 16 vCPUs (AMD EPYC, Intel Xeon).", "r²SCAN+rVV10 elastic constants in VASP, with no result: 937 s on 16 vCPUs (AMD EPYC)."]}